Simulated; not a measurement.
{"formula": "Lu5In3", "space_group": "P6_3/mcm", "property": "relaxed structure and ground state", "method": {"name": "revPBE", "program": "dft", "in_general": "The crystal is relaxed with density functional theory in a plane-wave PAW code, using revPBE, a GGA functional, with spin. DFT starts from a learned potential's guess (PET-MAD or PET-OMat) where that lies near the starting structure, and from the starting structure too where the guess goes far. A few collinear magnetic orders are tried wherever a moment survives, and the relaxation keeps the starting symmetry unless such an order lowers it. All this is at 0 K, for perfectly ordered crystals, without zero-point energy, spin–orbit coupling, a Hubbard U or long-range dispersion forces."}, "values": {"volume_Å3_per_atom": 27.99, "density_g_per_cm3": 9.04, "formation_energy_eV_per_atom": -0.327, "band_gap_eV": 0.0, "magnetic_order": "none"}, "structure": {"cell": {"a": 8.948, "c": 6.458}, "sites": [["Lu", "4d", "1/3", "2/3", 0], ["Lu", "6g", 0.2362, 0, 0.25], ["In", "6g", 0.5986, 0, 0.25]], "relaxed_in": "revPBE", "starting_structure": "a calculated one from the Materials Project", "before_relaxation": {"space_group": "P6_3/mcm", "cell": {"a": 8.863, "c": 6.501}, "sites": [["Lu", "4d", "1/3", "2/3", 0], ["Lu", "6g", 0.2491, 0, 0.25], ["In", "6g", 0.6073, 0, 0.25]]}}, "notes_on_the_results": {"notes": ["Relaxed Lu₅In₃: space group P6_3/mcm, 16 atoms in the primitive cell, 27.99 Å³ per atom, 9.04 g/cm³", "Neighbours: Lu1 has 6 In at 3.17 Å and 8 Lu (2 at 3.23 and 6 at 3.85 Å). Lu2 has 5 In (2 at 3.13, 1 at 3.24 and 2 at 3.55 Å) and 10 Lu (2 at 3.66, 4 at 3.85 and 4 at 3.86 Å). In has 9 Lu at 3.13 to 3.55 Å and 2 In at 3.68 Å.", "Formation energy: −0.327 eV per atom, from hcp Lu (space group P6_3/mmc) and tetragonal In (space group I4/mmm).", "Magnetism: no moments. No lower state came from starting with parallel or opposed spins.", "Band gap (revPBE): none, so it is a metal. The density of states at the Fermi level, averaged over about 0.1 eV, is 1.15 per eV per atom."]}, "run_times": {"this_calculation": ["revPBE single point, 13 runs (16 atoms): from 19 s to 91 s (both of those: 96 k-points, spin-polarised, light settings) on 4 vCPUs, summing to 9.2 min.", "revPBE single point, 4 runs (spin-polarised, light settings): from 11 s to 38 s (both of those: 32 atoms, 48 k-points) on 16 vCPUs, summing to 1.8 min.", "revPBE relaxation (16 atoms, 150 k-points, 6 steps): 26 s on 16 vCPUs (Intel Xeon).", "revPBE single point with band energies (16 atoms, 150 k-points, bands at 68 k-points): 17 s on 16 vCPUs (Intel Xeon).", "Together these used 77 vCPU-minutes."]}}